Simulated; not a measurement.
{"formula": "YCuSeS", "space_group": "P3m1", "property": "elastic stiffness", "method": {"name": "r²SCAN, from the stresses under strains of about 1% with the atoms relaxed, at 0 K", "program": "dft", "known_error": "In our tests of r²SCAN on semiconductors and insulators without moments, the bulk modulus was typically 6% from the measured one (167 crystals), and the shear modulus 4%, mostly too high (57)."}, "notes": ["The constants are the independent ones, in Voigt's notation, with x along a and y in the plane of a and b.", "The first three moduli are a polycrystal's, as Hill's means of Reuss's and Voigt's bounds, and they give the sound speeds and the Debye temperature. The hydrostatic bulk modulus is a single crystal's, in the limit of zero pressure. The minimum conductivity is Cahill's estimate of what vibrations alone would carry in the same solid fully disordered, at high temperature, and isn't the crystal's.", "An elastically stable crystal can still have unstable vibrations.", "The remaining notes are on the crystal's structure and ground state.", "r²SCAN puts Cu's and Ag's filled d levels too high, so such a compound's gap is typically 0.6 to 1.1 eV too narrow, and can close."], "values": {"bulk_modulus_GPa": 74.0, "shear_modulus_GPa": 32.6, "young_modulus_GPa": 85.3, "poisson_ratio": 0.31, "elastically_stable": true, "elastic_constants_GPa": {"C11": 132, "C12": 49.9, "C13": 45.2, "C33": 122, "C44": 25.0, "C14": 8.7}, "density_g_per_cm3": 5.01, "hydrostatic_bulk_modulus_GPa": 74.0, "bulk_modulus_bounds_GPa": [74.0, 74.1], "shear_modulus_bounds_GPa": [30.6, 34.6], "universal_anisotropy_index": 0.67, "bulk_over_shear_modulus": 2.27, "young_moduli_along_x_y_z_GPa": [101, 101, 99.9], "linear_compressibilities_along_x_y_z_per_TPa": [4.25, 4.25, 5.03], "longitudinal_sound_speed_km_per_s": 4.84, "transverse_sound_speed_km_per_s": 2.55, "mean_sound_speed_km_per_s": 2.85, "debye_temperature_K": 304, "minimum_lattice_thermal_conductivity_W_per_m_K": 0.71}, "structure": {"cell": {"a": 4.033, "c": 6.194}, "sites": [["Y", "1a", 0, 0, 0], ["Cu", "1b", "1/3", "2/3", 0.413], ["Se", "1c", "2/3", "1/3", 0.2867], ["S", "1b", "1/3", "2/3", 0.7812]], "relaxed_in": "r²SCAN", "starting_structure": "a calculated one, made by putting other elements into a structure from the Materials Project or the Crystallography Open Database and relaxing it with the learned potential PET-OMat"}, "ground_state": {"method": "r²SCAN", "program": "dft", "energy_above_hull_meV_per_atom": 3, "magnetic_order": "none"}, "run_times": {"this_property": ["r²SCAN relaxation in a fixed cell for the elastic constants, 5 runs (4 atoms, 243 k-points): from 11 s (3 steps) to 38 s (4 steps) on 4 vCPUs (AMD EPYC), summing to 2.2 min."]}}